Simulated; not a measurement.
{"formula": "NdP3O9", "space_group": "C222_1", "property": "surface energy and band edges", "of": {"face": "(0 1 0)", "termination": "2 O, with 2 P at 1.45 Å beneath it as cut"}, "method": {"name": "r²SCAN on a slab, with HSE06 for the band edges that are marked so", "program": "our DFT code", "known_error": "In our tests on ten faces, ionisation energies were on average 0.4 eV off in HSE06 and 0.8 in r²SCAN, and up to 1.1 and 1.7 too low (MgO), and seven faces' affinities 0.3 and 0.4 eV off on average, and up to 0.9 and 1.2; the surface energy is untested."}, "notes": ["The band edges are the crystal's own, and leave out the face's states in the gap.", "The cut isn't flat, but goes round some atoms.", "The cut breaks 6.4 Nd–O (2.38 Å) bonds per nm², for the two new faces together.", "The band edges leave out the 4f levels of Nd, which may really lie in the gap and set the ionisation energy or the affinity.", "The slab is bare and stoichiometric. A learned potential (PET-OMat) chose its cut and starting positions, from which r²SCAN relaxed it, with its middle held. A reconstruction may have been missed.", "The remaining notes are on the crystal's structure and ground state.", "Nd is calculated as trivalent, with its 4f electrons held in the core, so their moment and levels are left out. Its PAW file is pslibrary's, regenerated with an added f projector that was set by agreement with VASP.", "The gap in r²SCAN is usually too narrow, but the 4f levels that are left out, above all Pr's and Tb's, can really lie inside a wide gap, and make the real one narrower still."], "caution": "Some of these results are doubtful; see the notes after them.", "structure": {"cell": {"a": 8.556, "b": 11.214, "c": 7.319}, "sites": [["Nd", "4a", 0.1235, 0, 0], ["P", "4a", 0.7485, 0, 0], ["P", "8c", 0.01, 0.3254, 0.4535], ["O", "4b", 0, 0.3763, 0.25], ["O", "8c", 0.0202, 0.1957, 0.0404], ["O", "8c", 0.1384, 0.3911, 0.9564], ["O", "8c", 0.1531, 0.02, 0.6677], ["O", "8c", 0.1546, 0.3732, 0.5374]], "relaxed_in": "r²SCAN", "starting_structure": "a measured one from the Crystallography Open Database", "slab": {"atoms": 78, "thickness_A": 16.8, "surface_cell": {"a": 7.32, "b": 8.56, "gamma": 90.0}}}, "values": {"surface_energy_J_per_m2": 0.74, "ionisation_energy_eV": 10.46, "electron_affinity_eV": 4.15, "ionisation_energy_hse06_eV": 11.36, "electron_affinity_hse06_eV": 3.86, "gap_at_face_eV": 4.82, "filled_surface_states_above_valence_top_eV": 1.35, "empty_surface_states_below_conduction_bottom_eV": 0.15, "tensile_surface_stress_averaged_over_directions_N_per_m": 1.6, "outer_atoms_move_out_from_slab_middle_A": {"O": 0.04}}, "ground_state": {"method": "r²SCAN", "program": "our DFT code", "energy_above_hull_meV_per_atom": 0, "magnetic_order_without_4f_moments": "none"}, "notes_on_the_results": {"notes": ["The gap is wider than any in our tests, so the band edges may be off by more than in those.", "The remaining notes are on the crystal's structure and ground state.", "Learned potentials relaxed some other structures of this formula and put them higher, and DFT didn't calculate them, so one may still be lower."]}, "run_times": {"this_property": ["The learned potential PET-OMat, first guess at the structure, which DFT may not use (26 atoms): 15 s on 4 vCPUs (Intel Xeon).", "The learned potential PET-OMat, screening and relaxations of candidate slabs, 4 runs: from 4.6 min (at most 128 atoms, 1 face) to 13 min (at most 128 atoms, 12 faces) on 16 vCPUs (Intel Xeon), summing to 28 min.", "Our DFT code, r²SCAN relaxation in a fixed cell, 7 runs (cell with vacuum): from 25 s (52 atoms, 9 k-points, 6 steps) to 8.8 min (156 atoms, 6 k-points, 17 steps) on 16 vCPUs, summing to 17 min.", "Our DFT code, r²SCAN single point, 13 runs: from 10 s (52 atoms, 24 k-points) to 8.3 min (156 atoms, 32 k-points, cell with vacuum) on 16 vCPUs, summing to 17 min.", "Our DFT code, r²SCAN single point, 5 runs: from 16 s (26 atoms, 36 k-points) to 39 s (52 atoms, 4 k-points, cell with vacuum) on 4 vCPUs (AMD EPYC), summing to 2.2 min.", "Our DFT code, r²SCAN single point with band energies, 3 runs (cell with vacuum): from 41 s (78 atoms, 9 k-points, bands at 16 k-points) to 4.0 min (156 atoms, 6 k-points, bands at 17 k-points) on 16 vCPUs (AMD EPYC), summing to 5.5 min.", "Our DFT code, r²SCAN single point with band energies (26 atoms, 3×3×3 k-mesh, bands at 1 k-point): 21 s on 4 vCPUs (Intel Xeon).", "Our DFT code, HSE06 single point with band energies (26 atoms, 3×3×3 k-mesh, bands at 3 k-points): 1.7 min on 16 vCPUs (AMD EPYC).", "Our DFT code, HSE06 single point, 3 runs (cell with vacuum): from 9.2 min (52 atoms, 4 k-points) to 40 min (104 atoms, 2 k-points) on 16 vCPUs (AMD EPYC), summing to 59 min.", "Together these used 35 vCPU-hours.", "These runs were for 4 cuts of its faces together."]}}